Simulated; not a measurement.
{"formula": "Ba3Zn", "space_group": "Cmcm", "property": "magnetic moments under pressure", "method": {"name": "r²SCAN+rVV10, from cells of slightly less and more volume with the shape and atoms relaxed, at 0 K", "program": "dft", "known_error": "In our tests of r²SCAN on three strongly magnetic metals, the net moment's fall with pressure was within 12% of the measured one in two of them, but three times too small in YFe₂, and in 29 crystals whose d ln m/d ln V was 1 or more, another meta-GGA found no magnetic order in half, and typically differed by a factor of two in the rest."}, "notes": ["The remaining notes are on the crystal's structure and ground state.", "r²SCAN+rVV10 can give a metal moments that are too large, or that the real one lacks, and can choose the wrong order."], "caution": "Some of these results are doubtful; see the notes after them.", "structure": {"cell": {"a": 4.661, "b": 14.726, "c": 11.202}, "sites": [["Ba", "4c", 0, 0.0733, 0.25], ["Ba", "8f", 0, 0.3565, 0.0678], ["Zn", "4c", 0, 0.7483, 0.25]], "relaxed_in": "r²SCAN+rVV10", "starting_structure": "a calculated one from the Alexandria database"}, "values": {"log_moment_slope_with_log_volume": 0.29, "hydrostatic_bulk_modulus_GPa": 10.7}, "ground_state": {"method": "r²SCAN+rVV10", "program": "dft", "energy_above_hull_meV_per_atom": 39, "magnetic_order": "ferromagnetic"}, "notes_on_the_results": {"notes": ["With 2% less and more volume (steps of 0.02 in ln V), and the shape and atoms relaxed, in the same magnetic order, the pressure changes by +0.22 and −0.21 GPa, which is a bulk modulus of 10.7 GPa. Each 1% of volume changes a by 0.20%, b by 0.33% and c by 0.46%.", "The integral of the spin density's size, which is 0.52 μB per atom, changes by −0.70% when squeezed and by +0.46% when stretched, so d ln m/d ln V is 0.29. The net moment changes by −0.002 and −0.004 μB per formula unit.", "Its elastic constants didn't settle whether the structure is mechanically stable, and these results are for it with its symmetry kept.", "The remaining notes are on the crystal's structure and ground state.", "Another structure of this formula, one from Alexandria in space group P4/mmm, lies 23 meV per atom below the crystal."]}, "run_times": {"this_property": ["r²SCAN+rVV10 relaxation in a fixed cell, 8 runs (8 atoms, 288 k-points, spin-polarised): from 42 s (1 step) to 2.0 min (4 steps) on 16 vCPUs (Intel Xeon), summing to 9.7 min."]}}